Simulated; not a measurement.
{"formula": "Hf2O(PO4)2", "space_group": "C2/m", "property": "quasiparticle band gap", "method": {"name": "G₀W₀ from r²SCAN, without phonons or spin–orbit coupling, but for the values that name the coupling", "program": "dft", "known_error": "In our tests on 47 oxides of early transition metals, G₀W₀ from r²SCAN was nearly always too wide: by 0.3 eV on average against ten band gaps, and by 1.2 against 37 edges of absorption. With Ti, V or Cr that is probably partly because our basis is incomplete."}, "notes": ["For the gap with spin–orbit coupling, each band edge is moved as the coupling moves it in r²SCAN.", "Excitons absorb light below this gap: by some tens of meV in a covalent semiconductor, by up to several tenths of an eV in an oxide, and by 1 to 4 eV where molecular ions or separate groups, such as NO₂⁻ or VO₄³⁻, hold them.", "The DFT code gives the quasiparticle levels, and our own scripts extrapolate them in plane waves and k-points and interpolate them onto a denser mesh of k-points.", "Coordinates of k are in the reciprocal axes of the conventional cell."], "structure": {"cell": {"a": 13.692, "b": 6.59, "c": 10.075, "beta": 131.69}, "sites": [["Hf", "4i", 0.0571, 0, 0.4028], ["Hf", "4i", 0.3158, 0, 0.8649], ["P", "4i", 0.1698, 0, 0.0427], ["P", "4i", 0.4075, 0, 0.6639], ["O", "4i", 0.0327, 0, 0.8566], ["O", "4i", 0.1142, 0, 0.6565], ["O", "4i", 0.2667, 0, 0.5963], ["O", "4i", 0.2732, 0, 0.025], ["O", "4i", 0.4847, 0, 0.8668], ["O", "8j", 0.0696, 0.3108, 0.3965], ["O", "8j", 0.1849, 0.1899, 0.1422]], "relaxed_in": "r²SCAN", "starting_structure": "a calculated one from the Materials Project"}, "values": {"band_gap_eV": 8.07, "gap_type": "indirect", "valence_top_at": "near k = (0.67, 0, −0.08)", "conduction_bottom_at": "near k = (1, 0.44, −0.5)", "least_direct_gap_eV": 8.26, "least_direct_gap_at": "near k = (1, 0.3, −0.5)", "numerical_error_eV": 0.09, "quasiparticle_weight_at_valence_top": 0.79, "quasiparticle_weight_at_conduction_bottom": 0.83, "gap_between_the_same_states_in_r²SCAN_eV": 5.58, "gap_between_the_same_states_with_bare_exchange_eV": 16.4, "band_gap_with_spin_orbit_eV": 8.04, "least_direct_gap_with_spin_orbit_eV": 8.24}, "ground_state": {"method": "r²SCAN", "program": "dft", "energy_above_hull_meV_per_atom": 0, "band_gap_eV": 5.58, "band_gap_with_spin_orbit_eV": 5.55, "magnetic_order": "none"}, "notes_on_the_results": {"notes": ["On 24 k-points, with the screening and the empty bands cut off at 100 eV, G₀W₀'s gap is an unconverged 7.66 eV. Extrapolating the mesh, from 9 and 24 points, changes that by 0.00 eV. Extrapolating the basis, by runs with harder PAW files and cutoffs of up to 260 eV on a coarser mesh, and by a remainder that is fitted to higher cutoffs in small cells, changes it by +0.41 eV. An edge lies between the mesh's points, where the correction is interpolated. The numerical error is about ±0.09 eV, mostly from the basis.", "Leaving out phonons usually makes so wide a gap wider than the real one, but G₀W₀ itself can fall short here, and the two errors then partly cancel: against measured gaps with the phonons' narrowing removed, G₀W₀ from r²SCAN was 0.3 eV too narrow in MgO and 0.9 in LiF."]}, "run_times": {"this_property": ["G₀W₀@r²SCAN quasiparticle energies with their ground state, 2 runs (26 atoms): 15 s (9 k-points, 887 bands, 100 eV screening cutoff) and 31 s (3 k-points, 1,749 bands, 165 eV screening cutoff) on 16 vCPUs (AMD EPYC).", "G₀W₀@r²SCAN quasiparticle energies with their ground state, 2 runs (26 atoms): 26 s (24 k-points, 887 bands, 100 eV screening cutoff) and 43 s (3 k-points, 3,347 bands, 260 eV screening cutoff) on 60 vCPUs.", "G₀W₀@r²SCAN quasiparticle energies with their ground state, 2 runs (26 atoms, 3 k-points): 23 s (887 bands, 100 eV screening cutoff) and 41 s (945 bands, 105 eV screening cutoff) on 4 vCPUs (AMD EPYC).", "r²SCAN single point with band energies, 2 runs (26 atoms, 36 k-points): 16 s (bands at 3 k-points) and 18 s (bands at 8 k-points) on 4 vCPUs (AMD EPYC).", "r²SCAN+SOC single point with band energies (26 atoms, 36 k-points, with a search for the band edges over many further k-points): 31 s on 16 vCPUs (AMD EPYC).", "Together these used 96 vCPU-minutes."]}}